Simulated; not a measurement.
{"series": "A radical breaks one of a surface atom's bonds (the etchant: F; the surface: Ge(110), with one F on each top Ge atom; the site: 1; the atom's end groups at first: F; the atom that the radical attacks: the reacting one; the kind of bond: one to the solid; the earlier steps' gas: F₂)", "what_changes": "the number of earlier steps on that atom, and where an atom has unlike bonds the one that breaks", "about": "These values are gathered from the members' own records, and the series may have further members that aren't given here. A pair of members is compared in the methods that have both. The methods disagree on it if two put it in opposite orders, each by more than any stated margin, and it's otherwise too close to tell if one is within that margin. Signs are counted likewise. A percentage is null where the mean size is within the margin. Agreement between methods doesn't show that they're right.", "quantities": [{"quantity": "the largest rise on the whole way from the reactants to the products, any desorption included, in eV", "methods_and_checks": [{"for": ["0, (*Ge)(*GeF)₂GeF, bond to *Ge (a back bond)", "1, (*Ge)(*GeF)GeF₂, bond to *Ge (a back bond)", "1, (*Ge)(*GeF)GeF₂, bond to *GeF (a chain bond)", "2, (*Ge)GeF₃, bond to *Ge (a back bond)"], "about": "Plane-wave PAW DFT on slabs in the DFT code, with no zero-point terms. A learned potential proposed the structures, r²SCAN+rVV10 converged them, and any other method is a single point on those. For five abstractions of H from silanes and germane by H or Br atoms in the gas, whose measured activation energies are 0.03 to 0.22 eV, r²SCAN+rVV10 and HSE06-D3(BJ) gave no barrier, and CCSD(T) on r²SCAN+rVV10's paths was 67% too low, so all missed our mark. The highest step of one atom's removal didn't predict the measured activation energies of eight whole etches of Si and SiO₂, and missed our mark. Three of those, all by halogens or their atoms, had a stage for which no path to a stable product was found, and the other five were off by 0.8 eV on average (about 80%). RPBE has no dispersion term, so can put a state that dispersion binds, as it does a large adsorbed molecule, far too high. The methods' agreement is therefore also counted without it. A value “on a cluster” is a hybrid's on the slab, corrected to the named method on a cluster that is cut from it, and so isn't independent of that hybrid's."}, {"for": ["0, (*Ge)(*GeF)₂GeF, bond to *GeF (a chain bond)"], "about": "Plane-wave PAW DFT on slabs in the DFT code, with no zero-point terms. A learned potential proposed the structures, r²SCAN+rVV10 converged them, and any other method is a single point on those. For five abstractions of H from silanes and germane by H or Br atoms in the gas, whose measured activation energies are 0.03 to 0.22 eV, r²SCAN+rVV10 and HSE06-D3(BJ) gave no barrier, and CCSD(T) on r²SCAN+rVV10's paths was 67% too low, so all missed our mark. The highest step of one atom's removal didn't predict the measured activation energies of eight whole etches of Si and SiO₂, and missed our mark. Three of those, all by halogens or their atoms, had a stage for which no path to a stable product was found, and the other five were off by 0.8 eV on average (about 80%). RPBE has no dispersion term, so can put a state that dispersion binds, as it does a large adsorbed molecule, far too high. The methods' agreement is therefore also counted without it."}], "members": [{"member": "0, (*Ge)(*GeF)₂GeF, bond to *Ge (a back bond)", "note": "No saddle was found. Its own record lists a doubt.", "r²SCAN+rVV10": 0.0}, {"member": "0, (*Ge)(*GeF)₂GeF, bond to *GeF (a chain bond)", "note": "No path was found. A search for the etchant's first reaction there has a record of its own."}, {"member": "1, (*Ge)(*GeF)GeF₂, bond to *Ge (a back bond)", "note": "No saddle was found. Its own record lists a doubt. A search for the etchant's first reaction there has a record of its own. Earlier steps pressed their atoms into a tight place, and the value includes the relief of any strain there. Its path was found by leading the etchant in along one line, and a free one may react elsewhere first.", "r²SCAN+rVV10": 0.0}, {"member": "1, (*Ge)(*GeF)GeF₂, bond to *GeF (a chain bond)", "note": "No saddle was found. Its own record lists a doubt. A search for the etchant's first reaction there has a record of its own. Earlier steps pressed their atoms into a tight place, and the value includes the relief of any strain there. Its path was found by leading the etchant in along one line, and a free one may react elsewhere first.", "r²SCAN+rVV10": 0.0}, {"member": "2, (*Ge)GeF₃, bond to *Ge (a back bond)", "note": "No saddle was found. Its own record lists a doubt. Earlier steps left its group in a pit, and the value includes the relief of any strain there. Its path was found by leading the etchant in along one line, and a free one may react elsewhere first.", "r²SCAN+rVV10": 0.61, "HSE06-D3(BJ)": 0.44, "rev-vdW-DF2": 0.36, "RPBE": 0.0, "ωB97M-V on a cluster": 0.42}]}, {"quantity": "the reaction energy, in eV", "methods_and_checks": [{"for": ["0, (*Ge)(*GeF)₂GeF, bond to *Ge (a back bond)", "1, (*Ge)(*GeF)GeF₂, bond to *Ge (a back bond)", "1, (*Ge)(*GeF)GeF₂, bond to *GeF (a chain bond)", "2, (*Ge)GeF₃, bond to *Ge (a back bond)"], "about": "Plane-wave PAW DFT on slabs in the DFT code, with no zero-point terms. A learned potential proposed the structures, r²SCAN+rVV10 converged them, and any other method is a single point on those. For five abstractions of H from silanes and germane by H or Br atoms in the gas, whose measured activation energies are 0.03 to 0.22 eV, r²SCAN+rVV10 and HSE06-D3(BJ) gave no barrier, and CCSD(T) on r²SCAN+rVV10's paths was 67% too low, so all missed our mark. The highest step of one atom's removal didn't predict the measured activation energies of eight whole etches of Si and SiO₂, and missed our mark. Three of those, all by halogens or their atoms, had a stage for which no path to a stable product was found, and the other five were off by 0.8 eV on average (about 80%). RPBE has no dispersion term, so can put a state that dispersion binds, as it does a large adsorbed molecule, far too high. The methods' agreement is therefore also counted without it. A value “on a cluster” is a hybrid's on the slab, corrected to the named method on a cluster that is cut from it, and so isn't independent of that hybrid's."}, {"for": ["0, (*Ge)(*GeF)₂GeF, bond to *GeF (a chain bond)"], "about": "Plane-wave PAW DFT on slabs in the DFT code, with no zero-point terms. A learned potential proposed the structures, r²SCAN+rVV10 converged them, and any other method is a single point on those. For five abstractions of H from silanes and germane by H or Br atoms in the gas, whose measured activation energies are 0.03 to 0.22 eV, r²SCAN+rVV10 and HSE06-D3(BJ) gave no barrier, and CCSD(T) on r²SCAN+rVV10's paths was 67% too low, so all missed our mark. The highest step of one atom's removal didn't predict the measured activation energies of eight whole etches of Si and SiO₂, and missed our mark. Three of those, all by halogens or their atoms, had a stage for which no path to a stable product was found, and the other five were off by 0.8 eV on average (about 80%). RPBE has no dispersion term, so can put a state that dispersion binds, as it does a large adsorbed molecule, far too high. The methods' agreement is therefore also counted without it."}], "members": [{"member": "0, (*Ge)(*GeF)₂GeF, bond to *Ge (a back bond)", "note": "Its own record lists a doubt.", "r²SCAN+rVV10": -3.03, "HSE06-D3(BJ)": -2.71, "rev-vdW-DF2": -3.26, "RPBE": -2.87, "ωB97M-V on a cluster": -2.86}, {"member": "0, (*Ge)(*GeF)₂GeF, bond to *GeF (a chain bond)", "note": "Its own record lists a doubt. A search for the etchant's first reaction there has a record of its own.", "r²SCAN+rVV10": -2.66, "HSE06-D3(BJ)": -2.26, "rev-vdW-DF2": -2.98, "RPBE": -2.17}, {"member": "1, (*Ge)(*GeF)GeF₂, bond to *Ge (a back bond)", "note": "Its own record lists a doubt. A search for the etchant's first reaction there has a record of its own. Earlier steps pressed their atoms into a tight place, and the value includes the relief of any strain there. It's to the lowest product found. The path's own is -3.50 eV in r²SCAN+rVV10.", "r²SCAN+rVV10": -3.64, "HSE06-D3(BJ)": -3.49, "rev-vdW-DF2": -3.89, "RPBE": -3.69, "ωB97M-V on a cluster": -3.62}, {"member": "1, (*Ge)(*GeF)GeF₂, bond to *GeF (a chain bond)", "note": "Its own record lists a doubt. A search for the etchant's first reaction there has a record of its own. Earlier steps pressed their atoms into a tight place, and the value includes the relief of any strain there. It's to the lowest product found. The path's own is -3.31 eV in r²SCAN+rVV10.", "r²SCAN+rVV10": -3.38, "HSE06-D3(BJ)": -3.08, "rev-vdW-DF2": -3.56, "RPBE": -2.88}, {"member": "2, (*Ge)GeF₃, bond to *Ge (a back bond)", "note": "Its own record lists a doubt. Earlier steps left its group in a pit, and the value includes the relief of any strain there.", "r²SCAN+rVV10": -3.17, "HSE06-D3(BJ)": -3.34, "rev-vdW-DF2": -3.7, "RPBE": -4.79, "ωB97M-V on a cluster": -3.36}], "agreement": {"margin": 0.03, "all methods but RPBE and ωB97M-V on a cluster": {"on_each_member's_sign": {"agree": 5, "disagree": 0}, "on_each_pair's_order": {"agree": 9, "disagree": 1}}, "all methods": {"on_each_member's_sign": {"agree": 5, "disagree": 0}, "on_each_pair's_order": {"agree": 7, "disagree": 2, "too_close_to_tell": 1}}, "HSE06-D3(BJ) against r²SCAN+rVV10": {"on_each_member's_sign": {"agree": 5, "disagree": 0}, "on_each_pair's_order": {"agree": 9, "disagree": 1}, "mean_difference": 0.2, "mean_absolute_difference_as_percent_of_the_mean_size": 8.4, "mean_absolute_difference_in_changes_between_members_as_percent_of_their_mean_size": 56.7}, "rev-vdW-DF2 against r²SCAN+rVV10": {"on_each_member's_sign": {"agree": 5, "disagree": 0}, "on_each_pair's_order": {"agree": 9, "disagree": 1}, "mean_difference": -0.302, "mean_absolute_difference_as_percent_of_the_mean_size": 9.5, "mean_absolute_difference_in_changes_between_members_as_percent_of_their_mean_size": 34.2}, "RPBE against r²SCAN+rVV10": {"on_each_member's_sign": {"agree": 5, "disagree": 0}, "on_each_pair's_order": {"agree": 7, "disagree": 2, "too_close_to_tell": 1}, "mean_difference": -0.104, "mean_absolute_difference_as_percent_of_the_mean_size": 17.8, "mean_absolute_difference_in_changes_between_members_as_percent_of_their_mean_size": 206.9}, "ωB97M-V on a cluster against r²SCAN+rVV10": {"on_each_member's_sign": {"agree": 3, "disagree": 0}, "on_each_pair's_order": {"agree": 3, "disagree": 0}, "mean_difference": 0.0, "mean_absolute_difference_as_percent_of_the_mean_size": 3.9, "mean_absolute_difference_in_changes_between_members_as_percent_of_their_mean_size": 59.0}}}]}